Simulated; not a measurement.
{"property": "core-level binding energies and their shifts (XPS)", "surface": "α-cristobalite SiO₂(101) with 4.9 single silanols per nm²", "species": "SiH(NMe2)3 (tris(dimethylamino)silane), adsorbed whole. No atom of it is within bonding distance of the surface. It accepts 1 hydrogen bond.", "structure_from": "r²SCAN+rVV10 in our DFT code relaxed it, after a search with a learned potential. It's the lowest structure found in which the adsorbate stays whole, and its reactions, which may lead lower, weren't searched for. In that functional it lies at -0.96 eV from the clean slab and the free adsorbate.", "series": ["Core levels after adsorption of the dimethylaminosilanes on α-cristobalite SiO₂(101) with 4.9 single silanols per nm², changing the number of amino groups", "Core levels after adsorption of SiH(NMe2)3 on hydroxylated crystalline oxides, changing the oxide", "Core levels after adsorption of SiH(NMe2)3 on hydroxylated SiO₂, changing its form and face", "Core levels after adsorption of SiH(NMe2)3 on the metals, nitrides and oxides that meet in selective deposition, changing the surface", "Core levels after adsorption of SiH(NMe2)3 on α-cristobalite SiO₂(101), changing how the surface is ended"], "slab": "The slab was cut from the bulk crystal, with two sheets of tetrahedra. Its lowest layers are held at the bulk's places, and their cut bonds are capped with H. Its top was annealed with the learned potential PET-MAD-S 1.6, and r²SCAN+rVV10 then chose among several forms. Here its cell has 64 O, 33 Si, 35 H, 6 C and 3 N in all, on 1.63 nm², which makes 0.61 of the added species per nm².", "definition": "A binding energy is the energy that takes one electron out of that atom's core shell, with the other electrons relaxed and the nuclei held, as in the main line of an X-ray photoelectron spectrum (XPS). It counts from the clean face's vacuum level, with the substrate's own lines held where they are on the clean face, as spectra are aligned in practice. A measured spectrum counts from the sample's Fermi level, and so lies several eV lower, so it's the distances between the lines here, the substrate's included, that compare with one. A shift is this line less the other, so that a positive one is a higher binding energy. Its initial-state part is the change in the depth of the shell's Kohn–Sham level without a hole, and its final-state part is the rest, which is negative where the hole is better screened. Satellites, multiplets and vibrations are left out.", "method": "Plane-wave PAW DFT in VASP 6.6.1, in r²SCAN, HSE06 and PBEsol, all on that one structure, with a cutoff of 450 eV, real-space projectors, Gaussian smearing of 0.05 eV, the Γ point, and the Coulomb kernel cut off across the vacuum. The PAW files are O, Si_GW, H, C and N_GW. Each energy is the difference of two self-consistent total energies, with and without the hole (ΔSCF). The hole is spherical and has no spin, and the rest of the core is frozen. The runs have no spin. The electron leaves the slab. Our own classical correction turns the thin slab, with a hole in every cell, into a thick solid with one hole. It treats the hole as a charge in a layered dielectric (after Komsa and Pasquarello, Phys. Rev. Lett. 110, 095505, 2013), whose permittivity is the slab's own answer to a field in r²SCAN. With a hole the bands' fillings are held, with few or no empty bands, so VASP's warnings of too few bands and of their order are expected. The energy is minimised until a step gains under 3 meV, or for at most 16 steps (twice, if those still gain over 30), in PBEsol from the ground state's orbitals, and then in each other functional from the last one's. That aims at the state which grows out of the ground state, though where the hole pulls an empty level down, electrons can drift into it. Charges are Bader's, from critic2, and count the hole's own. They're only a rough guide to a shift, since a hole makes its atom's basin swell, and the border between two atoms of one element moves easily. So a species' gain of Bader electrons overstates what the hole draws from the slab, most of all where its atom is bonded to the surface. A bond here is a distance within about 0.4 Å of the sum of two covalent radii.", "scale": "The calculation gives only differences, so each functional is made to match one measured line of each element, which no shift depends on: Si 2p3/2 at 107.1 eV in SiH4 gas (our estimate from the 107.3 eV that Ozaki et al., 2016 give for Si 2p, which we take for the doublet's centre); N 1s at 405.52 eV in NH3 gas (as given by Jana and Herbert, 2023); C 1s at 290.84 eV in CH4 gas (as given by Wang and Chong, 2025); O 1s at 539.9 eV in H2O gas (as given by Ozaki et al., 2016).", "known_errors": "Our lab check was on OH, water and small molecules on oxides, half of them on TiO₂. r²SCAN missed 14 measured shifts between two lines of one element in one sample by 0.30 eV on average, or 11% of their mean size (HSE06 by 0.31 eV and PBEsol by 0.29 eV), and by 1.1 at most, and had the right sign in 14 of the 14 of 0.2 eV or more. It missed 4 distances between lines of unlike elements by 0.34 eV on average, or 0.16% (HSE06 by 0.26 eV and PBEsol by 0.53 eV), and by 0.5 at most. That met our own marks. It had no case like this one, with such a species on this sort of substrate, so these values' errors may be larger. On the molecules by which we chose the PAW files, r²SCAN's shifts differed on average from those of all-electron PySCF, whose whole core relaxes, by 0.18 eV for Si (7%; 6 molecules; 0.11 eV in the final-state part alone), 0.04 eV for N (1%; 8 molecules; 0.02 eV in the final-state part alone), 0.05 eV for C (1%; 10 molecules; 0.03 eV in the final-state part alone) and 0.03 eV for O (2%; 8 molecules; 0.05 eV in the final-state part alone). In tests on a few insulators and semiconductors, a line moved by 0.03 eV on average and 0.16 at most with the holes twice as far apart, at the same coverage (21 holes, in PBEsol); by 0.03 eV on average and 0.10 at most with a thicker slab (9 holes, in PBEsol); by 0.01 eV on average and 0.08 at most with a finer k-mesh (15 holes, in PBEsol); by 0.03 eV on average and 0.13 at most with a cutoff of 600 eV and exact projectors (9 holes, in r²SCAN). Between our thin slabs of one compound, the distance of the substrate's own lines from each other varies by up to about 0.4 eV (0.7 in SrTiO₃). No shift of a surface species from a free molecule was checked against measurements, and such a one also has the error of the face's vacuum level. The lines are for this coverage, and include the field of the species in the other cells. In three PBEsol tests outside metals, a quarter of the coverage moved a line by 0.14 to 0.37 eV, or 14 to 27% of the species' change to the vacuum level. A line also depends on its structure: bonds 0.02 Å shorter moved one molecule's Hf 4f by 0.22 eV.", "substrate": {"about": "Its own lines are of a hole on one atom near the clean slab's middle, which is only 4 Å under its outermost atoms, moved by their initial-state shifts to the mean of that element's atoms there.", "binding_energy_eV": {"Si 2p3/2": {"r²SCAN": 108.64, "HSE06": 108.69, "PBEsol": 108.4}, "O 1s": {"r²SCAN": 537.97, "HSE06": 537.95, "PBEsol": 537.94}}, "electronic_permittivity_in_the_slab's_middle_in_r²SCAN": 2.2, "change_of_the_vacuum_level_from_the_clean_face's_in_r²SCAN_eV": -0.45}, "lines": [{"line": "Si 2p3/2", "atom": "Si1", "which_is": "Si in SiH(NMe2)3 (which has no bond to the surface), bonded to H and 3 N", "atoms_like_it_with_itself": 1, "bond_lengths_ang": {"H": [1.48], "N": [1.71, 1.71, 1.77]}, "height_over_the_clean_face's_outermost_heavy_atom_ang": 1.7, "binding_energy_eV": {"r²SCAN": 106.23, "HSE06": 106.27, "PBEsol": 106.13}, "shifts": [{"from": "the substrate's own line", "eV": {"r²SCAN": -2.42, "HSE06": -2.42, "PBEsol": -2.28}, "initial-state_part_in_r²SCAN_eV": -1.95, "final-state_part_in_r²SCAN_eV": -0.47}, {"from": "free SiH(NMe2)3's Si bonded to H and 3 N", "eV": {"r²SCAN": 0.07, "HSE06": 0.06, "PBEsol": 0.04}, "initial-state_part_in_r²SCAN_eV": 0.69, "final-state_part_in_r²SCAN_eV": -0.62}], "in_r²SCAN": {"bader_charge_without_and_with_the_hole_e": [2.96, 2.73], "species'_gain_of_bader_electrons_with_the_hole": 0.07, "correction_for_the_hole's_images_already_included_eV": 2.27}}, {"line": "N 1s", "atom": "N2", "which_is": "N in SiH(NMe2)3 (which has no bond to the surface), bonded to 2 C and Si", "atoms_like_it_with_itself": 2, "bond_lengths_ang": {"C": [1.45, 1.45], "Si": [1.71]}, "height_over_the_clean_face's_outermost_heavy_atom_ang": 2.6, "binding_energy_eV": {"r²SCAN": 403.76, "HSE06": 403.77, "PBEsol": 403.88}, "shifts": [{"from": "free SiH(NMe2)3's N bonded to 2 C and Si", "eV": {"r²SCAN": 0.01, "HSE06": -0.02, "PBEsol": -0.02}, "initial-state_part_in_r²SCAN_eV": 0.58, "final-state_part_in_r²SCAN_eV": -0.57}], "in_r²SCAN": {"bader_charge_without_and_with_the_hole_e": [-1.57, -1.34], "species'_gain_of_bader_electrons_with_the_hole": 0.06, "range_of_the_like_atoms'_initial-state_shifts_from_this_one_eV": [0.0, 0.07], "correction_for_the_hole's_images_already_included_eV": 2.32}}, {"line": "N 1s", "atom": "N3", "which_is": "N in SiH(NMe2)3 (which has no bond to the surface), bonded to 2 C and Si", "atoms_like_it_with_itself": 1, "bond_lengths_ang": {"C": [1.47, 1.47], "Si": [1.77]}, "hydrogen_bonds": ["accepted from O, 1.62 Å from the H"], "height_over_the_clean_face's_outermost_heavy_atom_ang": 2.1, "binding_energy_eV": {"r²SCAN": 404.11, "HSE06": 404.14, "PBEsol": 404.25}, "shifts": [{"from": "free SiH(NMe2)3's N bonded to 2 C and Si", "eV": {"r²SCAN": 0.36, "HSE06": 0.34, "PBEsol": 0.34}, "initial-state_part_in_r²SCAN_eV": 1.07, "final-state_part_in_r²SCAN_eV": -0.71}], "in_r²SCAN": {"bader_charge_without_and_with_the_hole_e": [-1.51, -1.31], "species'_gain_of_bader_electrons_with_the_hole": 0.11, "correction_for_the_hole's_images_already_included_eV": 2.29}}, {"line": "C 1s", "atom": "C4", "which_is": "C in SiH(NMe2)3 (which has no bond to the surface), bonded to 3 H and N", "atoms_like_it_with_itself": 6, "bond_lengths_ang": {"H": [1.09, 1.1, 1.1], "N": [1.45]}, "height_over_the_clean_face's_outermost_heavy_atom_ang": 1.6, "binding_energy_eV": {"r²SCAN": 290.85, "HSE06": 290.85, "PBEsol": 290.78}, "shifts": [{"from": "free SiH(NMe2)3's C bonded to 3 H and N", "eV": {"r²SCAN": -0.28, "HSE06": -0.29, "PBEsol": -0.33}, "initial-state_part_in_r²SCAN_eV": 0.42, "final-state_part_in_r²SCAN_eV": -0.7}], "in_r²SCAN": {"bader_charge_without_and_with_the_hole_e": [0.42, -0.74], "species'_gain_of_bader_electrons_with_the_hole": 0.05, "range_of_the_like_atoms'_initial-state_shifts_from_this_one_eV": [-0.05, 0.25], "correction_for_the_hole's_images_already_included_eV": 2.23}}], "agreement_of_the_functionals": {"shifts_whose_sign_they_agree_on": 3, "shifts_whose_sign_they_disagree_on": 0, "other_shifts_within_0.1_eV_of_zero_in_one_or_more": 2, "their_mean_span": "0.06 eV, or 9% of the shifts' mean size"}, "clean_face's_top_atoms'_binding_energies_in_r²SCAN_eV": ["Si bonded to 4 O, 1.4 Å deep: 108.74", "Si bonded to 4 O, 1.8 Å deep: 108.64", "Si bonded to 4 O, 2.3 Å deep: 108.73", "Si bonded to 4 O, 2.9 Å deep: 108.63"], "structure": {"about": "In Å, with z along the outward normal. The atoms with lines are numbered, and the rest of the species and the slab's nearest atoms follow.", "cell_ang": [[12.857, 0.0, 0.0], [-2.052, 12.692, 0.0], [0.0, 0.0, 23.0]], "atoms": ["Si1 0.00 0.00 0.00", "N2 1.39 -0.27 0.95", "N3 -1.42 -0.96 0.42", "C4 -1.81 2.15 -0.13", "H 0.37 -0.51 -1.34", "C -1.18 -2.41 0.33", "C -2.15 -0.64 1.65", "H -0.59 -2.77 1.19", "H -0.63 -2.64 -0.58", "H -2.13 -2.94 0.30", "H -2.26 0.43 1.77", "H -1.63 -1.04 2.53", "H -3.15 -1.10 1.62", "N -0.49 1.63 0.17", "C 0.49 2.69 0.30", "H -2.52 1.34 -0.30", "H -1.80 2.78 -1.03", "H -2.18 2.77 0.70", "H 0.59 3.26 -0.64", "H 1.47 2.28 0.54", "H 0.20 3.39 1.09", "C 2.59 -0.92 0.46", "C 1.49 0.15 2.33", "H 2.45 -1.22 -0.58", "H 2.83 -1.82 1.04", "H 3.45 -0.24 0.51", "H 1.63 -0.71 3.01", "H 2.34 0.83 2.48", "H 0.58 0.67 2.64", "H -2.45 -0.89 -0.84", "H -0.02 5.07 -1.87", "O 0.65 -4.29 -1.74", "H 2.70 4.47 -1.48", "H -1.65 -4.63 -1.86", "O -3.12 -0.94 -1.62", "O 2.23 -2.50 -3.00", "O -0.96 5.22 -2.03", "O -1.52 0.73 -3.00", "O -1.64 3.23 -3.80", "O 2.24 5.29 -1.69", "O -0.36 -2.61 -3.43", "O -2.60 -4.67 -1.97", "O 2.82 1.87 -1.99", "O 0.67 2.15 -3.42", "O 2.06 0.01 -3.84", "Si 0.95 -3.49 -3.11", "H 3.77 1.75 -1.86", "Si -1.58 4.80 -3.49", "Si -2.80 -0.27 -3.04", "Si -0.83 1.84 -3.93", "H 0.99 -5.19 -1.64", "Si 2.90 -1.36 -3.95", "O 4.39 -1.02 -3.43"]}, "run_times": ["the ground state of a slab in VASP, in PBEsol and then r²SCAN and then HSE06, with its answer to a field (141 atoms): 1,684 s on 16 vCPUs (Intel Xeon).", "a core hole of a slab in VASP, in PBEsol and then r²SCAN and then HSE06, 4 runs (141 atoms): 574 to 872 s each on 16 vCPUs (AMD EPYC, Intel Xeon)."]}